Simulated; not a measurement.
{"material": "amorphous Ge₄₈Te₃₇S₁₅", "nominal_atomic_percent": {"Ge": 48.0, "S": 15.0, "Te": 37.0}, "how_its_cells_were_made": "A learned potential (a NEP) cooled 6 melts of about 100 atoms (starting temperature 1200 K) at 0.7 K/ps, under 0.3 GPa, and another, PET-MAD, annealed them. VASP, in r²SCAN+rVV10 without spin, then relaxed each glass's atoms and volume at 0 K. The melts were cooled under a load, which was chosen to bring six trial glasses near their measured densities. So fast a quench leaves more disorder than a real glass has, and the composition may really crystallise or unmix.", "cell": "Number 5 of 6. One cell's values scatter about the glass's.", "atoms_in_the_cell": {"Ge": 48, "S": 15, "Te": 37}, "structure": {"method": "A learned potential's quench, last relaxed in r²SCAN+rVV10 by our DFT code.", "cubic_cell_side_angstrom": 14.178, "positions_angstrom": {"Ge": [[8.41, 5.38, 4.9], [12.14, 4.06, 0.84], [7.16, 8.46, 2.62], [1.37, 4.94, 3.34], [1.86, 8.28, 5.72], [7.93, 0.93, 12.35], [6.78, 3.08, 11.49], [8.82, 7.98, 7.57], [8.03, 10.84, 5.35], [12.62, 9.59, 1.26], [0.26, 6.33, 8.13], [5.14, 2.92, 6.99], [5.23, 6.24, 10.53], [2.22, 5.05, 7.32], [4.42, 11.2, 4.2], [11.13, 3.31, 11.54], [9.05, 5.91, 0.57], [6.27, 9.97, 10.9], [1.96, 0.52, 14.16], [0.32, 6.56, 0.33], [10.3, 11.81, 14.15], [8.49, 2.51, 1.29], [1.24, 1.62, 2.06], [0.01, 12.12, 12.76], [12.59, 0.25, 8.44], [9.19, 7.14, 3.28], [12.76, 9.46, 7.53], [3.22, 4.58, 14.17], [12.04, 9.07, 11.89], [5.48, 12.93, 7.56], [4.2, 1.5, 10.57], [3.12, 1.83, 5.03], [0.44, 13.14, 6.05], [4.37, 12.15, 13.65], [7.85, 13.16, 10.71], [7.34, 10.07, 0.65], [8.3, 13.56, 2.65], [10.91, 12.38, 5.5], [5.12, 8.38, 7.2], [7.98, 0.47, 6.59], [13.2, 11.98, 8.91], [9.04, 2.06, 4.98], [4.16, 8.16, 13.18], [0.09, 2.13, 8.81], [3.89, 8.56, 1.47], [9.19, 13.47, 8.52], [8.89, 6.44, 10.97], [1.69, 0.89, 10.34]], "S": [[8.12, 11.22, 11.76], [3.34, 6.34, 12.15], [10.61, 0.92, 9.25], [5.38, 7.08, 2.3], [4.25, 7.93, 9.33], [2.24, 6.41, 1.57], [10.39, 11.74, 7.77], [6.98, 1.9, 8.0], [10.7, 9.43, 13.92], [6.24, 9.56, 4.46], [10.0, 4.24, 1.95], [2.28, 12.56, 0.49], [5.1, 10.65, 1.23], [9.94, 0.84, 3.26], [2.8, 3.19, 2.42]], "Te": [[9.97, 8.79, 5.31], [10.93, 5.8, 12.73], [0.82, 3.0, 6.31], [1.91, 13.87, 3.81], [8.93, 3.84, 10.06], [10.7, 7.66, 9.31], [3.5, 10.26, 11.86], [3.67, 11.01, 6.9], [9.48, 11.25, 2.64], [13.13, 4.45, 9.5], [6.95, 4.29, 13.94], [12.67, 6.44, 2.11], [0.62, 4.28, 13.26], [10.55, 4.02, 5.69], [14.15, 0.77, 12.46], [13.49, 7.12, 5.8], [3.56, 0.64, 7.43], [0.37, 9.04, 13.46], [6.86, 14.01, 0.46], [12.37, 0.57, 5.84], [6.42, 13.7, 4.52], [2.2, 9.58, 3.3], [6.76, 7.99, 12.84], [3.82, 4.11, 9.18], [13.05, 2.26, 2.67], [3.38, 6.01, 5.13], [12.84, 12.36, 0.98], [13.31, 10.95, 5.11], [1.55, 12.54, 9.71], [10.27, 1.45, 13.38], [7.2, 5.98, 7.23], [11.87, 11.77, 11.26], [4.06, 1.72, 13.26], [6.97, 3.35, 3.96], [7.23, 10.02, 7.99], [5.25, 12.99, 10.27], [0.58, 8.67, 9.23]]}}, "density": {"method": "The volume that VASP's r²SCAN+rVV10 gave after the learned potential's quench.", "known_error": "It was about 4% under the measured density in 32 chalcogenide glasses and films.", "g_per_cm3": 5.06}, "thermal_conductivity": {"method": "Calculated by the harmonic theory of Allen and Feldman, in r²SCAN+rVV10 without spin, by our plane-wave PAW DFT code. That relaxed the cell's atoms again at its volume, to 0.003 eV/Å, and found its force constants by perturbation theory, at 300 eV and Γ. They were interpolated to 4×4×4 wavevectors, with the long-ranged forces of the Born charges. A mode's diffusivity sums its couplings to the others by the heat flux, and we gave that sum's delta function a Gaussian's standard deviation of 0.4 meV, which is four spacings of the lower half of the modes. The modes have Bose–Einstein statistics, and the structure is frozen at every temperature. Anharmonicity, the long free paths of sound waves, any electrons' heat and a film's interfaces are left out.", "known_error": "It usually reads low, and it failed its check on changes. For about 35 chalcogenide glasses and films at room temperature, it gave a median of about 0.75 of the measured value, and 0.6 to 1.15 for eight in ten. Most bulk selenides read about 0.7, as did Ge₂Sb₂Te₅, the best-measured film, while one laboratory's films and two Te-rich glasses mostly read high. It followed the changes among bulk Ge–Ga–Se glasses, but among like tellurides it did worse than assuming none. Other temperatures are unchecked, and many such glasses soften or crystallise below 600 K.", "at_300_k_w_per_m_k": 0.175, "along_x_y_and_z_at_300_k_w_per_m_k": [0.143, 0.192, 0.19], "by_temperature_w_per_m_k": {"100 K": 0.158, "150 K": 0.168, "200 K": 0.172, "250 K": 0.174, "300 K": 0.175, "400 K": 0.176, "500 K": 0.177, "600 K": 0.177}}, "dielectric_response": {"method": "Perturbation theory in r²SCAN+rVV10 by our DFT code, on one shifted k-point, with the ions' part from the harmonic modes at Γ. One soft mode can dominate that part in a cell.", "known_error": "These weren't checked against measurements, and defect levels in a quenched cell's gap can inflate them. In 99 chalcogenide cells the electronic constant was a median 6% above that of a method in VASP, and the static one 9%. In this cell, the program warned that the k-points may be too few for this response.", "electronic_dielectric_constant": 18.7, "static_dielectric_constant": 38.4, "mean_born_charges_e": {"Ge": 2.31, "S": -2.51, "Te": -1.98}}, "run_times": ["r²SCAN+rVV10 relaxation, perturbation theory with a field and Allen–Feldman sums in our DFT code (100 atoms): 886 s on 16 vCPUs (AMD EPYC)."]}